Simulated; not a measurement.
{"fragment": "MoO(acac)", "formula": "MoC5H7O3", "abbreviations": {"acac": "acetylacetonate, C5H7O2"}, "face": "Mo(110)", "about": "Part of a network of reactions for the thermal atomic layer deposition of Mo on itself. The slab was cut from the crystal at rev-vdW-DF2's lattice (a = 3.149 Å), and is 6.7 Å thick, with its lowest 50% of atoms held. In rev-vdW-DF2's tests of this slab with Cl, CO and an adatom, a finer k-mesh than the energies' moved an energy of adsorption by up to 0.03 eV (1.5%), a wider cell (where the site was the same) by 0.02 eV (0.8%), and more held layers by 0.02 eV (0.9%), where the percentages are of those energies' mean size. ", "method": "Plane-wave PAW DFT. rev-vdW-DF2 made the structures and vibrations, from starts that learned potentials proposed, and r²SCAN+rVV10, optB88-vdW and RPBE are single points on those structures. optB88-vdW is close kin to rev-vdW-DF2, so their agreement shows little, and RPBE has no dispersion, so it binds large fragments too weakly. A star marks what is adsorbed. Each fragment is alone in its cell on a clean face, where a film that grows is crowded and rough. Energies are electronic, with no zero-point energy unless they say so. The slab is Mo64, with its lowest 32 atoms held, in a cell of 1.12 nm² by 25 Å, with a dipole correction. Its k-mesh is 2×2 shifted for structures and 3×3 for energies, which are extrapolated from a Gaussian smearing of 0.2 eV. Each energy had a search for lower electronic states. rev-vdW-DF2's also tested for a magnet, and the other methods have spin only where it found one. Free molecules and solids were relaxed in rev-vdW-DF2 too, in cells and meshes of their own, and each method has one cutoff for them and the slab. Atoms count as bonded within 1.22 times the sum of their covalent radii plus 0.1 Å, and hollows of different stacking aren't told apart. Wavenumbers are with the slab held still, so by the reduced mass the stretch of a bond to one of its atoms is too low, by up to about half where that atom is much the lighter.", "search": "The learned potential PET-MAD relaxed 112 starts, which were made by docking it at random sites. It then tried 96 changes to the lowest. Another learned potential relaxed 144 more starts. DFT relaxed 6 of the proposed structures. Its state came from none of those searches' starts, but from a second search or a saddle's descent.", "known_errors": ["Against 9 binding energies of H, O and small molecules on Ru, Rh and Ir, derived from measurements, the mean absolute error was 0.33 eV (29% of the mean size) in rev-vdW-DF2, 0.49 (43%) in r²SCAN+rVV10, 0.33 (29%) in optB88-vdW and 0.29 (25%) in RPBE. In rev-vdW-DF2, all of them were too strong. RPBE's error is mostly that of NH₃ and two alkanes, which it binds too weakly or not at all. In rev-vdW-DF2, 7 differences between them of over 0.2 eV (0.61 on average) were 25% off, and 100% had the right sign. So rev-vdW-DF2 missed our pass mark (0.2 eV and 25%, with differences under 50% off and 85% right in sign). Trends between faces are barely tested. No measured case had a halogen, a precursor or a large ligand, or was on Mo or a compound.", "In all 26 whole reactions that were checked against tabulated enthalpies (of metal halides, carbonyls and RuO₄), all four methods put the way from the gaseous precursor to the film too far uphill, by a mean 1.6 to 1.9 eV a molecule (47% to 57% of the mean size). Their spread doesn't show this error, and how it's shared among the steps is unknown.", "A random 75 early fragments were searched again, about three times as hard and from another seed. In rev-vdW-DF2 that found a state over 0.1 eV lower (3% of a mean formation energy) in 6 of them, by at most 0.8 eV. The larger ones among them had had about 50 to 65 starts on PET-MAD, where later ones have 112."], "first_starts_that_became_something_else_on_PET-MAD": {"MoO(CH3C(O)CC(CH3)O)* + H*": 4, "MoHO(CH3C(O)CC(CH3)O)*": 2, "Mo(acac)* + O*": 2, "MoO2(CH3CCC(CH3)O)* + H*": 2, "others": 1}, "formation_energy_eV": {"reaction": "Mo(solid) + 5 CH4(g) + 3 H2O(g) → MoO(acac)* + 9.5 H2(g)", "rev-vdW-DF2": 1.4, "r²SCAN+rVV10": 1.75, "optB88-vdW": 1.17, "RPBE": 4.31, "range": "3.14 eV, 146% of their mean size (0.58 eV without RPBE)", "signs": "agree"}, "in_rev-vdW-DF2": {"bonded": "Mo to 4 Mo; C to 1 Mo (×2); O to 3 Mo (×2); C to 2 Mo", "bonds_to_the_slab_Å": {"Mo1–Mo(s)": [2.5, 2.54, 2.76, 2.99], "C6–Mo(s)": [2.14], "O7–Mo(s)": [2.15, 2.17, 2.42], "C8–Mo(s)": [2.39, 2.42], "C10–Mo(s)": [2.42], "O16–Mo(s)": [2.1, 2.12, 2.28]}, "own_bonds_Å": {"C2–C6": 1.5, "C6–O7": 1.43, "C6–C8": 1.48, "Mo1–C10": 2.34, "C8–C10": 1.5, "C10–C11": 1.52, "Mo1–O15": 1.94, "C10–O15": 1.39, "Mo1–O16": 2.07}, "bader_charge_e": -2.06, "bader_charges_e": {"Mo1": 0.77, "C2": 0.04, "C6": 0.25, "O7": -1.09, "C8": -0.3, "C10": 0.3, "C11": 0.03, "O15": -1.02, "O16": -1.14}, "work_function_eV": {"clean": 4.84, "with_it": 4.31}, "d_band_centre_of_the_bonded_atoms_when_clean_eV": -0.21, "largest_move_of_a_slab_atom_Å": 0.2, "wavenumbers_cm-1": "81 109 114 142 149 177 189 200 206 219 229 275 318 338 383 390 408 426 463 481 528 587 645 724 766 889 928 965 994 1004 1078 1097 1146 1194 1284 1347 1350 1405 1413 1419 1425 2888 2902 2914 2969 2989 3016 3018", "poses_and_their_eV_above_it_on_the_structures_mesh": [["Mo to 4 Mo; C to 1 Mo (×2); O to 3 Mo (×2); C to 2 Mo", 0.0], ["Mo to 4 Mo; C to 1 Mo (×2); C to 3 Mo; O to 3 Mo (×2)", 0.32], ["Mo to 4 Mo; C to 1 Mo (×2); H to 1 Mo; C to 2 Mo; O to 1 Mo; O to 2 Mo", 0.37], ["Mo to 4 Mo; C to 1 Mo (×2); C to 2 Mo; O to 3 Mo (×2)", 0.44], ["Mo to 4 Mo; C to 1 Mo (×2); C to 2 Mo; O to 2 Mo; O to 3 Mo", 0.54]], "structure_Å": "Mo1 0.00 0.00 1.94; C2 -3.54 4.46 3.28; H3 -4.38 5.12 3.01; H4 -3.83 3.86 4.16; H5 -2.68 5.09 3.56; C6 -3.18 3.58 2.13; O7 -4.29 2.91 1.52; C8 -1.91 2.82 2.07; H9 -1.07 3.43 2.44; C10 -1.73 1.43 2.60; C11 -2.89 0.76 3.32; H12 -2.70 -0.32 3.44; H13 -2.99 1.20 4.33; H14 -3.85 0.88 2.79; O15 -0.54 1.27 3.30; O16 0.44 -1.95 1.41; Mo(s) -0.96 -1.28 -0.03; Mo(s) -1.68 1.31 0.19; Mo(s) 1.96 -1.32 0.11; Mo(s) 1.02 1.28 0.05; Mo(s) -2.63 3.93 0.09; Mo(s) -4.39 1.30 0.07; Mo(s) -5.45 3.94 0.04; Mo(s) 0.15 -3.77 0.08"}, "run_times": ["a search for a fragment's poses with the learned potential PET-MAD (80 atoms): 626 s on 16 vCPUs (AMD EPYC).", "relaxations with a learned potential, and not DFT (80 atoms): 22 s on one shared H100.", "rev-vdW-DF2 relaxation of a slab, 7 runs (64 to 80 atoms): 29 to 364 s each on 16 vCPUs (AMD EPYC, Intel Xeon).", "rev-vdW-DF2 single point on a slab, with a search for lower electronic states, 3 runs (64 to 80 atoms): 20 to 348 s each on 16 vCPUs (AMD EPYC).", "r²SCAN+rVV10 single point on a slab, with a search for lower electronic states, 2 runs (64 to 80 atoms): 166 to 554 s each on 16 vCPUs (AMD EPYC, Intel Xeon).", "optB88-vdW single point on a slab, with a search for lower electronic states, 2 runs (64 to 80 atoms): 41 to 75 s each on 16 vCPUs (AMD EPYC, Intel Xeon).", "RPBE single point on a slab, with a search for lower electronic states, 2 runs (64 to 80 atoms): 45 to 55 s each on 16 vCPUs (AMD EPYC).", "rev-vdW-DF2 force constants of an adsorbate by finite differences in the DFT code, 3 runs (80 atoms): 450 to 725 s each on 16 vCPUs (AMD EPYC, Intel Xeon)."]}